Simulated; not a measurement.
{"formula": "Sc3IrC4", "space_group": "Immm", "property": "vacancy", "of": {"defect": "Ir vacancy", "charge": 0}, "method": {"name": "r²SCAN supercell, relaxed in a fixed cell", "program": "dft", "known_error": "In 25 pure metals the vacancy's energy was 0.3 eV from the measured one on average and up to 1.1 eV off; no alloy or metallic compound was checked, and of magnetic compounds only two oxides, whose O vacancies were 0.3 and 0.9 eV too high."}, "notes": ["It is in a supercell of 72 atoms that repeats every 10.3 Å.", "In the compound the chemical potential of Ir is at most its element's, and wherever it is lower, the vacancy costs less by as much.", "The values leave out spin–orbit coupling.", "The remaining notes are on the crystal's structure and ground state.", "A measured crystal that otherwise matches it is reported with a distortion to a lower symmetry, which the calculated one lacks."], "structure": {"cell": {"a": 3.447, "b": 4.432, "c": 12.187}, "sites": [["Sc", "2a", 0, 0, 0], ["Sc", "4j", 0.5, 0, 0.3094], ["Ir", "2c", 0.5, 0.5, 0], ["C", "8l", 0, 0.3364, 0.3722]], "relaxed_in": "r²SCAN", "starting_structure": "a calculated one from the Materials Project"}, "values": {"formation_energy_with_its_atom_put_in_its_element_eV": 2.43, "the_same_with_no_atom_moved_eV": 3.29, "element_as": "fcc Ir (space group Fm-3m)", "change_of_net_moment_muB": 0.0}, "ground_state": {"method": "r²SCAN", "program": "dft", "energy_above_hull_meV_per_atom": 0, "magnetic_order": "none"}, "notes_on_the_results": {"notes": ["Relaxing moves the nearest atoms: 4 C by 0.14 Å outwards.", "A learned potential (PET-OMat) gave DFT its first guess, and found no other low minimum by pushing the atoms around this vacancy."]}, "run_times": {"this_property": ["The learned potential PET-OMat, relaxations of a supercell with a vacancy (71 atoms, 1 defect position): 32 s on 16 vCPUs (AMD EPYC).", "r²SCAN relaxation in a fixed cell, 2 runs (3×3×3 k-mesh, 5 steps): 28 s (71 atoms) and 31 s (72 atoms) on 16 vCPUs (AMD EPYC).", "r²SCAN single point, 5 runs: from 20 s (71 atoms, 3×3×3 k-mesh) to 79 s (71 atoms, 192 k-points) on 16 vCPUs (AMD EPYC), summing to 3.3 min.", "r²SCAN single point (8 atoms, 243 k-points): 6 s on 4 vCPUs (AMD EPYC).", "Together these used 77 vCPU-minutes.", "Its runs, timed or not, include those on the perfect crystal, but not any shared ones behind its element's energy."]}}